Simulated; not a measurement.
{"series": "Core levels of the products of the adsorption of the compounds MCl4 on bare C54-TiSi₂(001)", "what_changes": "the central atom M", "about": "These values are gathered from the members' own records, and the series may have further members that aren't given here. A pair of members is compared in the methods that have both. The methods disagree on it if two put it in opposite orders, each by more than any stated margin, and it's otherwise too close to tell if one is within that margin. Signs are counted likewise. A percentage is null where the mean size is within the margin. Agreement between methods doesn't show that they're right.", "quantities": [{"quantity": "shift of the named atom's line from the free molecule's, in eV", "methods_and_checks": ["Plane-wave PAW DFT in VASP 6.6.1, as the difference of total energies with and without a core hole, corrected on a surface for the hole's periodic images. Each functional takes the same structure, which r²SCAN+rVV10 in our DFT code relaxed, mostly from a learned potential's proposal. Each element's binding energies are tied to one measured line, so the functionals' agreement on their size shows little, and it's their changes between members that test them. The runs have a frozen core, and on our test molecules r²SCAN's 2p shifts of Al, Si, P and S were on average 6 to 7% larger than all-electron PySCF's, by up to 0.6 eV, and some metals' were off by as large a share or more. A small shift whose initial- and final-state parts nearly cancel can be off by a larger one. A member with unlike atoms of an element gives the sort that its note names. Unless the quantity names an element, that atom can be of another element from one member to the next, as the one that binds comes first. Outside metals each face has its own zero, its vacuum level, so a change of binding energy between faces includes that of their potentials, and spectra wouldn't show it as it stands. Members can differ in their site and coverage, and their own records have the known errors."], "members": [{"member": "SiCl4", "note": "2p3/2 of Si in Cl3Si, bonded to 3 Cl, and to Si of the surface; counted from free SiCl4's Si bonded to 4 Cl; its sort is unchecked against measurements", "r²SCAN": -4.3, "RPBE": -4.28, "PBEsol": -4.15}, {"member": "TiCl4", "note": "2p3/2 of Ti in Cl3Ti, bonded to 3 Cl, and to 2 Si and 2 Ti of the surface; counted from free TiCl4's Ti bonded to 4 Cl; its own record has a doubt; its sort is unchecked against measurements. The runs have no spin, and for such a Ti cases with and without spin compare poorly.", "RPBE": -6.54, "PBEsol": -6.34}, {"member": "GeCl4", "note": "3d5/2 of Ge, bonded to 2 Si of the surface; counted from free GeCl4's Ge bonded to 4 Cl; its sort is unchecked against measurements", "r²SCAN": -6.68, "RPBE": -6.46, "PBEsol": -6.29}, {"member": "SnCl4", "note": "3d5/2 of Sn in Cl2Sn, bonded to 2 Cl, and to 2 Si and 2 Ti of the surface; counted from free SnCl4's Sn bonded to 4 Cl; its sort is unchecked against measurements", "r²SCAN": -5.93, "RPBE": -5.77, "PBEsol": -5.63}]}, {"quantity": "Cl 2p3/2 binding energy from the Fermi level, in eV", "methods_and_checks": ["Plane-wave PAW DFT in VASP 6.6.1, as the difference of total energies with and without a core hole, corrected on a surface for the hole's periodic images. Each functional takes the same structure, which r²SCAN+rVV10 in our DFT code relaxed, mostly from a learned potential's proposal. Each element's binding energies are tied to one measured line, so the functionals' agreement on their size shows little, and it's their changes between members that test them. The runs have a frozen core, and on our test molecules r²SCAN's 2p shifts of Al, Si, P and S were on average 6 to 7% larger than all-electron PySCF's, by up to 0.6 eV, and some metals' were off by as large a share or more. A small shift whose initial- and final-state parts nearly cancel can be off by a larger one. A member with unlike atoms of an element gives the sort that its note names. Unless the quantity names an element, that atom can be of another element from one member to the next, as the one that binds comes first. Outside metals each face has its own zero, its vacuum level, so a change of binding energy between faces includes that of their potentials, and spectra wouldn't show it as it stands. Members can differ in their site and coverage, and their own records have the known errors."], "members": [{"member": "SiCl4", "note": "2p3/2 of Cl, bonded to Ti of the surface; its sort is unchecked against measurements", "r²SCAN": 198.07, "RPBE": 198.09, "PBEsol": 198.13}, {"member": "TiCl4", "note": "2p3/2 of Cl in Cl3Ti, bonded to Ti, and to Ti of the surface; its sort is unchecked against measurements", "r²SCAN": 199.29, "RPBE": 199.26, "PBEsol": 199.3}, {"member": "GeCl4", "note": "2p3/2 of Cl, bonded to Ti of the surface; the mean of 2 at 197.92 and 2 at 198.26 in r²SCAN; its sort is unchecked against measurements", "r²SCAN": 198.09, "RPBE": 198.13, "PBEsol": 198.18}, {"member": "SnCl4", "note": "2p3/2 of Cl in Cl2Sn, bonded to Sn, and to Ti of the surface; its sort is unchecked against measurements", "r²SCAN": 198.44, "RPBE": 198.46, "PBEsol": 198.51}], "agreement": {"margin": 0.1, "all methods": {"on_each_member's_sign": {"agree": 4, "disagree": 0}, "on_each_pair's_order": {"agree": 5, "disagree": 0, "too_close_to_tell": 1}}, "RPBE against r²SCAN": {"on_each_member's_sign": {"agree": 4, "disagree": 0}, "on_each_pair's_order": {"agree": 5, "disagree": 0, "too_close_to_tell": 1}, "mean_difference": 0.0125, "mean_absolute_difference_as_percent_of_the_mean_size": 0.0, "mean_absolute_difference_in_changes_between_members_as_percent_of_their_mean_size": 5.2}, "PBEsol against r²SCAN": {"on_each_member's_sign": {"agree": 4, "disagree": 0}, "on_each_pair's_order": {"agree": 5, "disagree": 0, "too_close_to_tell": 1}, "mean_difference": 0.0575, "mean_absolute_difference_as_percent_of_the_mean_size": 0.0, "mean_absolute_difference_in_changes_between_members_as_percent_of_their_mean_size": 6.2}}}, {"quantity": "shift from the substrate's own line, of a surface atom that the species has changed, in eV", "methods_and_checks": ["Plane-wave PAW DFT in VASP 6.6.1, as the difference of total energies with and without a core hole, corrected on a surface for the hole's periodic images. Each functional takes the same structure, which r²SCAN+rVV10 in our DFT code relaxed, mostly from a learned potential's proposal. Each element's binding energies are tied to one measured line, so the functionals' agreement on their size shows little, and it's their changes between members that test them. The runs have a frozen core, and on our test molecules r²SCAN's 2p shifts of Al, Si, P and S were on average 6 to 7% larger than all-electron PySCF's, by up to 0.6 eV, and some metals' were off by as large a share or more. A small shift whose initial- and final-state parts nearly cancel can be off by a larger one. A member with unlike atoms of an element gives the sort that its note names. Unless the quantity names an element, that atom can be of another element from one member to the next, as the one that binds comes first. Outside metals each face has its own zero, its vacuum level, so a change of binding energy between faces includes that of their potentials, and spectra wouldn't show it as it stands. Members can differ in their site and coverage, and their own records have the known errors."], "members": [{"member": "SiCl4", "note": "2p3/2 of surface Ti bonded to 8 Si, and to Cl of the species; its sort is unchecked against measurements", "r²SCAN": 0.52, "RPBE": 0.48, "PBEsol": 0.49}, {"member": "TiCl4", "note": "2p3/2 of surface Ti bonded to 8 Si, and to Cl of the species; its sort is unchecked against measurements", "r²SCAN": 0.72, "RPBE": 0.66, "PBEsol": 0.66}, {"member": "GeCl4", "note": "2p3/2 of surface Ti bonded to 8 Si, and to Cl of the species; its sort is unchecked against measurements", "r²SCAN": 0.89, "RPBE": 0.82, "PBEsol": 0.81}, {"member": "SnCl4", "note": "2p3/2 of surface Ti bonded to 8 Si, and to Cl of the species; its sort is unchecked against measurements", "r²SCAN": 0.91, "RPBE": 0.84, "PBEsol": 0.84}], "agreement": {"margin": 0.1, "all methods": {"on_each_member's_sign": {"agree": 4, "disagree": 0}, "on_each_pair's_order": {"agree": 5, "disagree": 0, "too_close_to_tell": 1}}, "RPBE against r²SCAN": {"on_each_member's_sign": {"agree": 4, "disagree": 0}, "on_each_pair's_order": {"agree": 5, "disagree": 0, "too_close_to_tell": 1}, "mean_difference": -0.06, "mean_absolute_difference_as_percent_of_the_mean_size": 7.9, "mean_absolute_difference_in_changes_between_members_as_percent_of_their_mean_size": 7.5}, "PBEsol against r²SCAN": {"on_each_member's_sign": {"agree": 4, "disagree": 0}, "on_each_pair's_order": {"agree": 5, "disagree": 0, "too_close_to_tell": 1}, "mean_difference": -0.06, "mean_absolute_difference_as_percent_of_the_mean_size": 7.9, "mean_absolute_difference_in_changes_between_members_as_percent_of_their_mean_size": 11.9}}}]}